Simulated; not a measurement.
{"formula": "Cu13CrGe3S16", "space_group": "P-43n", "property": "magnetic moments under pressure", "method": {"name": "r²SCAN, from cells of slightly less and more volume with the shape and atoms relaxed, at 0 K", "program": "dft", "known_error": "In our tests of r²SCAN on three strongly magnetic metals, the net moment's fall with pressure was within 12% of the measured one in two of them, but three times too small in YFe₂, and in 29 crystals whose d ln m/d ln V was 1 or more, another meta-GGA found no magnetic order in half, and typically differed by a factor of two in the rest."}, "notes": ["The remaining notes are on the crystal's structure and ground state.", "r²SCAN can give a metal moments that are too large, or that the real one lacks, and can choose the wrong order."], "caution": "The crystal's structure or ground state is in some doubt; see the notes after the results.", "values": {"log_moment_slope_with_log_volume": 8.05, "hydrostatic_bulk_modulus_GPa": 83.8}, "structure": {"cell": {"a": 10.505}, "sites": [["Cu", "6c", 0.25, 0.5, 0], ["Cu", "8e", 0.251, 0.251, 0.251], ["Cu", "12f", 0.2557, 0, 0], ["Cr", "2a", 0, 0, 0], ["Ge", "6d", 0.25, 0, 0.5], ["S", "8e", 0.3795, 0.3795, 0.3795], ["S", "24i", 0.1226, 0.3734, 0.6287]], "relaxed_in": "r²SCAN", "starting_structure": "a measured one from the Crystallography Open Database"}, "ground_state": {"method": "r²SCAN", "program": "dft", "energy_above_hull_meV_per_atom": 1, "magnetic_order": "ferromagnetic", "kind_of_order_is_decided_in_this_method": false}, "notes_on_the_results": {"notes": ["With 2% less and more volume (steps of 0.02 in ln V), and the shape and atoms relaxed, in the same magnetic order, the pressure changes by +1.76 and −1.59 GPa, which is a bulk modulus of 83.8 GPa.", "The integral of the spin density's size, which is 0.07 μB per atom, changes by −19.19% when squeezed and by +13.01% when stretched, so d ln m/d ln V is 8.05. The net moment changes by −0.075 and +0.024 μB per formula unit.", "The remaining notes are on the crystal's structure and ground state.", "The magnetic order is undecided, since the lowest states are too close to rank with confidence."]}, "run_times": {"this_property": ["r²SCAN relaxation in a fixed cell, 3 runs (66 atoms, 5×5×5 k-mesh, spin-polarised, 4 steps): 5.0 to 7.0 min each on 16 vCPUs (AMD EPYC), summing to 17 min."]}}